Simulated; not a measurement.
{"material": "amorphous SiO₂/largely crystalline HfO₂ with an oxide layer of 50% Sc and 50% Zr", "family": "dipole layers between amorphous silica and largely crystalline hafnia", "design": {"dopant": "Sc", "codopant": "Zr", "share": 50}, "added_cations_1e14_per_cm2": {"Sc": 3.63, "Zr": 3.63}, "method": "Learned potentials made this structure. NEP89 quenched the two films, and PET-MAD relaxed them, and then, with every mass set to 25 u, melted the middle of the stack at 5000 K, held it at 3200 K for 4.5 ps, cooled it to 1400 K in 9 ps and then to 100 K, and relaxed it. r²SCAN at 500 eV (PAW, Γ point, dipole correction) then relaxed it for up to 12 steps, towards 0.12 eV/Å. Atoms tagged 0 stayed where the potentials put them, and those tagged 2 moved as one body. The undoped stacks' and crystalline oxides' values were calculated beforehand in the DFT code, with the same PAW files. A threshold shift is the vacuum step of a blank, which is the same stack with a layer of HfO₂, less this stack's.", "check_against_measurements": "This method missed its check: for six elements, differences between mean shifts were 0.32 V off, where 0.25 was allowed and predicting no change gives 0.44. That supports a large change's direction, and not its size. The other quantities are unchecked. Measured with Sc alone, in other stacks: −0.05 V for a whole film of its oxide, with fixed charge taken out (Adachi et al., ECS Transactions 11(4), 157, 2007). No measured shift was compared for Zr.", "limits": "There is no silicon channel, gate metal or fixed charge, and the layer was put at the interface by hand. The potentials have no explicit long-range electrostatics. PET-MAD's energies favour large dipoles more than r²SCAN's do, so it probably exaggerates differences between layers. The slab's free faces can set its gap. The melt's height is fixed by an assumed volume for each oxide, which the added thickness mostly repeats.", "note": "This is one small glass. Its step scatters from glass to glass by 0.6 to 1.2 V, depending on the layer, so only the mean of many is a prediction. A state's shares are as the DFT code divides it among the atoms, and another division would give other shares.", "zero_of_the_shifts": "The blank only adds HfO₂ to HfO₂, which should shift nothing, yet its vacuum step lies 0.26 ± 0.05 V from that of the stack with no layer, for an unknown cause. So the zero of these shifts is unsure by about that much, and those from the blank were mostly more negative than the measured ones. This layer's mean shift is negative from the blank and positive from the stack with no layer, so the calculation doesn't show which way it moves a threshold.", "threshold_shift_of_all_cells_V": {"mean": -0.01, "standard_error": 0.059, "cells": 127, "mean_from_the_stack_with_no_layer": 0.251}, "r2SCAN": {"vacuum_step_hafnia_less_silica_eV": -0.819, "slab_gap_eV": 4.266, "highest_filled_state_shares": {"Si": 0.0, "O": 0.94, "Hf": 0.05, "Zr": 0.0, "Sc": 0.01}, "lowest_empty_state_shares": {"Si": 0.01, "O": 0.32, "Hf": 0.03, "Zr": 0.6, "Sc": 0.04}, "threshold_shift_V": -0.6, "largest_force_left_eV_per_angstrom": 0.065, "dopants": {"Sc": {"effective_coordination_number": 4.79, "oxygen_bond_angstrom": 2.083, "share_of_its_oxygens_on_Si": 0.41, "share_of_its_oxygens_on_Hf": 0.47}, "Zr": {"effective_coordination_number": 4.16, "oxygen_bond_angstrom": 2.007, "share_of_its_oxygens_on_Si": 0.5, "share_of_its_oxygens_on_Hf": 0.21}}, "Si_O_Si_bridges": 41, "oxygens_on_one_Si": 14, "O_O_bonds": 0}, "structure_from_the_learned_potentials": {"cell_angstrom": [10.5, 10.5, 29.0], "elements": "Si O O Si Si Si Si O O Si Si O Si O O O O O O Si O O Si O O O O Si O Si O Si O O O O O O Si O O O Si O Si O Si Si O Si O Si Si O O Si O O O O O O O Si O Si O O O O O O O O O Hf Hf Hf O O O Hf O Hf O Hf O Hf Hf Hf O O O Hf O O Hf Hf O O Hf Hf O O O Hf O O Hf O O Hf O O O O O Hf Hf O O Hf O O Hf O O Hf Hf O O O O O O O O O O O Hf O O O Zr O Sc Zr Zr O O O O O O Sc O O O O Sc O Sc O Zr O", "tags": "0001100000110101011101100110010111110111010011111000110111100100101010101212122222122221221121121121212111221112112121221122122221112112112111221111111111111111111111", "positions_angstrom": [[0.76, 0.581, 5.902], [4.452, 4.374, 8.068], [8.65, 3.185, 6.791], [3.889, 3.888, 12.302], [8.089, 7.459, 10.78], [4.683, 7.5, 6.602], [5.706, 1.906, 5.995], [0.191, 9.733, 6.609], [2.17, 0.05, 5.25], [8.631, 1.666, 6.202], [5.434, 9.058, 10.588], [4.343, 7.844, 10.44], [9.533, 9.768, 7.752], [1.499, 8.136, 16.667], [4.379, 6.017, 5.989], [1.585, 8.039, 12.252], [1.183, 1.844, 6.828], [2.385, 4.176, 12.963], [0.04, 6.659, 14.707], [9.512, 3.583, 10.361], [5.341, 3.475, 5.73], [5.584, 9.897, 9.179], [4.087, 3.524, 16.146], [3.704, 10.429, 7.505], [3.813, 7.754, 7.958], [4.295, 1.469, 9.889], [9.688, 8.023, 10.733], [9.352, 4.511, 7.395], [2.787, 3.875, 6.091], [0.246, 8.007, 15.581], [4.206, 8.718, 5.611], [2.089, 8.551, 13.708], [10.291, 10.208, 9.091], [2.161, 5.151, 19.663], [2.699, 7.265, 14.496], [8.026, 3.081, 10.692], [7.197, 1.58, 5.452], [8.509, 0.513, 10.838], [3.246, 4.384, 9.197], [6.899, 8.562, 11.101], [8.646, 0.603, 7.445], [3.747, 4.018, 10.673], [1.56, 3.396, 7.039], [2.054, 3.38, 8.584], [3.141, 7.456, 9.397], [3.076, 9.784, 14.094], [0.725, 8.589, 10.97], [4.795, 1.222, 11.456], [1.755, 8.276, 9.732], [7.62, 7.162, 7.75], [9.89, 1.242, 5.209], [4.726, 0.668, 8.535], [7.882, 1.78, 11.672], [3.914, 2.194, 12.422], [8.622, 8.436, 7.747], [10.072, 0.555, 10.439], [7.515, 6.862, 9.347], [6.316, 1.611, 11.858], [5.001, 4.787, 12.969], [9.582, 4.357, 8.991], [0.354, 4.46, 6.76], [0.562, 10.187, 11.386], [4.675, 0.869, 5.275], [4.265, 4.461, 6.444], [10.11, 4.449, 11.573], [3.661, 10.243, 5.88], [2.684, 5.901, 9.368], [8.454, 5.859, 7.166], [8.161, 9.851, 14.369], [5.608, 1.663, 7.612], [8.15, 6.335, 11.907], [6.298, 7.531, 6.863], [7.076, 3.379, 18.011], [6.387, 1.517, 23.789], [9.862, 8.541, 20.149], [4.949, 1.516, 22.263], [8.286, 10.314, 19.728], [10.205, 5.011, 22.259], [6.062, 10.265, 21.976], [8.832, 5.01, 23.727], [3.536, 6.771, 21.784], [10.199, 1.515, 22.26], [5.5, 7.791, 15.737], [4.947, 8.517, 22.269], [3.534, 10.269, 21.78], [7.535, 10.264, 23.361], [8.794, 3.256, 21.775], [3.337, 6.738, 19.757], [7.537, 6.763, 23.361], [7.538, 3.26, 23.359], [8.526, 1.824, 15.864], [9.711, 3.31, 18.056], [3.576, 8.521, 23.741], [0.585, 4.812, 18.42], [4.702, 4.978, 20.093], [8.787, 6.766, 21.776], [3.35, 10.086, 19.502], [8.59, 6.734, 19.696], [1.135, 8.516, 23.788], [4.136, 9.433, 17.748], [2.285, 6.766, 23.365], [8.372, 3.195, 19.673], [6.07, 3.264, 21.968], [1.62, 0.044, 18.655], [9.596, 10.326, 18.227], [3.394, 3.325, 19.597], [0.821, 3.263, 21.968], [6.393, 5.012, 23.789], [0.37, 8.71, 18.373], [3.835, 4.964, 15.422], [9.87, 4.95, 20.175], [2.286, 3.263, 23.362], [7.075, 9.652, 17.493], [2.088, 8.236, 19.484], [0.814, 6.765, 21.975], [4.111, 1.456, 19.912], [0.812, 10.266, 21.974], [6.012, 5.088, 18.36], [2.282, 10.267, 23.365], [8.828, 8.516, 23.731], [4.653, 8.511, 20.141], [5.946, 8.406, 18.41], [3.578, 1.516, 23.737], [3.543, 3.262, 21.779], [0.26, 1.513, 18.174], [6.062, 6.766, 21.977], [1.141, 5.013, 23.788], [10.199, 8.516, 22.261], [4.954, 5.013, 22.264], [7.384, 5.021, 19.912], [5.344, 2.633, 15.604], [7.169, 6.791, 18.14], [8.784, 10.266, 21.774], [4.268, 3.749, 17.787], [0.561, 0.818, 16.189], [6.388, 8.515, 23.791], [7.31, 1.485, 19.878], [10.165, 6.706, 18.373], [1.135, 1.519, 23.79], [7.307, 8.544, 19.952], [7.161, 3.238, 15.971], [1.696, 2.864, 18.7], [3.581, 5.014, 23.733], [8.828, 1.51, 23.734], [0.642, 3.169, 12.761], [2.824, 2.544, 15.785], [7.522, 8.599, 15.727], [2.163, 0.848, 15.053], [8.904, 5.662, 13.647], [10.492, 2.173, 10.487], [7.685, 6.907, 14.559], [0.927, 1.363, 13.636], [4.741, 10.109, 11.648], [8.9, 1.951, 12.939], [9.914, 1.576, 20.093], [5.839, 5.847, 14.607], [9.503, 8.465, 16.466], [6.268, 5.078, 16.354], [7.6, 4.327, 14.289], [1.432, 5.174, 16.719], [1.81, 5.339, 14.857], [4.446, 6.742, 18.06], [3.684, 7.828, 16.385], [0.674, 9.14, 14.433], [9.444, 0.722, 14.604], [0.028, 4.197, 14.225]]}, "structure_after_r2SCAN": {"cell_angstrom": [10.5, 10.5, 29.0], "elements": "Si O O Si Si Si Si O O Si Si O Si O O O O O O Si O O Si O O O O Si O Si O Si O O O O O O Si O O O Si O Si O Si Si O Si O Si Si O O Si O O O O O O O Si O Si O O O O O O O O O Hf Hf Hf O O O Hf O Hf O Hf O Hf Hf Hf O O O Hf O O Hf Hf O O Hf Hf O O O Hf O O Hf O O Hf O O O O O Hf Hf O O Hf O O Hf O O Hf Hf O O O O O O O O O O O Hf O O O Zr O Sc Zr Zr O O O O O O Sc O O O O Sc O Sc O Zr O", "tags": "0001100000110101011101100110010111110111010011111000110111100100101010101212122222122221221121121121212111221112112121221122122221112112112111221111111111111111111111", "positions_angstrom": [[0.76, 0.581, 5.902], [4.452, 4.374, 8.068], [8.65, 3.185, 6.791], [3.542, 3.731, 12.309], [7.951, 7.374, 10.785], [4.683, 7.5, 6.602], [5.706, 1.906, 5.995], [0.191, 9.733, 6.609], [2.17, 0.05, 5.25], [8.631, 1.666, 6.202], [5.346, 9.026, 10.591], [4.268, 7.809, 10.425], [9.533, 9.768, 7.752], [0.894, 7.706, 16.675], [4.379, 6.017, 5.989], [1.334, 7.795, 12.221], [1.183, 1.844, 6.828], [2.006, 3.884, 12.916], [-0.47, 6.313, 14.642], [9.391, 3.5, 10.316], [5.341, 3.475, 5.73], [5.565, 9.905, 9.211], [3.485, 3.091, 16.135], [3.704, 10.429, 7.505], [3.813, 7.754, 7.958], [4.163, 1.434, 9.845], [9.542, 7.913, 10.666], [9.352, 4.511, 7.395], [2.787, 3.875, 6.091], [-0.294, 7.647, 15.533], [4.206, 8.718, 5.611], [1.682, 8.186, 13.744], [10.323, 10.175, 9.07], [1.402, 4.623, 19.657], [2.204, 6.865, 14.522], [7.898, 2.929, 10.493], [7.197, 1.58, 5.452], [8.381, 0.384, 10.69], [3.228, 4.373, 9.193], [6.793, 8.508, 11.116], [8.646, 0.603, 7.445], [3.602, 3.976, 10.69], [1.56, 3.396, 7.039], [2.054, 3.38, 8.584], [3.082, 7.436, 9.37], [2.651, 9.395, 14.222], [0.578, 8.449, 10.935], [4.617, 1.151, 11.411], [1.672, 8.214, 9.726], [7.62, 7.162, 7.75], [9.89, 1.242, 5.209], [4.726, 0.668, 8.535], [7.706, 1.648, 11.493], [3.714, 2.066, 12.38], [8.622, 8.436, 7.747], [9.976, 0.445, 10.428], [7.417, 6.834, 9.321], [6.149, 1.543, 11.729], [4.58, 4.664, 13.044], [9.582, 4.357, 8.991], [0.354, 4.46, 6.76], [0.399, 10.034, 11.4], [4.675, 0.869, 5.275], [4.265, 4.461, 6.444], [9.836, 4.273, 11.638], [3.661, 10.243, 5.88], [2.65, 5.884, 9.315], [8.454, 5.859, 7.166], [7.682, 9.528, 14.357], [5.608, 1.663, 7.612], [7.952, 6.231, 11.894], [6.298, 7.531, 6.863], [6.37, 2.886, 17.977], [5.532, 0.971, 23.782], [9.079, 8.007, 20.122], [4.093, 0.97, 22.256], [7.521, 9.785, 19.67], [9.349, 4.466, 22.252], [5.206, 9.719, 21.969], [7.976, 4.464, 23.72], [2.68, 6.226, 21.777], [9.344, 0.97, 22.253], [4.954, 7.412, 15.857], [4.091, 7.971, 22.262], [2.678, 9.723, 21.774], [6.679, 9.718, 23.354], [7.938, 2.71, 21.769], [2.59, 6.208, 19.736], [6.682, 6.218, 23.354], [6.682, 2.715, 23.352], [7.929, 1.461, 15.772], [8.98, 2.795, 18.031], [2.72, 7.975, 23.734], [-0.158, 4.3, 18.403], [3.926, 4.457, 20.086], [7.932, 6.22, 21.77], [2.594, 9.559, 19.515], [7.839, 6.202, 19.694], [0.28, 7.97, 23.781], [3.446, 8.968, 17.763], [1.429, 6.22, 23.359], [7.61, 2.659, 19.652], [5.215, 2.718, 21.961], [0.888, -0.469, 18.654], [8.896, 9.804, 18.212], [2.645, 2.805, 19.578], [-0.035, 2.718, 21.961], [5.537, 4.466, 23.782], [-0.359, 8.182, 18.367], [3.231, 4.55, 15.474], [9.093, 4.42, 20.152], [1.431, 2.718, 23.355], [6.446, 9.179, 17.595], [1.337, 7.702, 19.468], [-0.042, 6.22, 21.968], [3.334, 0.93, 19.93], [-0.044, 9.721, 21.968], [5.288, 4.575, 18.38], [1.427, 9.721, 23.358], [7.972, 7.97, 23.725], [3.874, 7.963, 20.132], [5.249, 7.901, 18.412], [2.722, 0.97, 23.73], [2.687, 2.716, 21.773], [-0.477, 0.996, 18.175], [5.207, 6.221, 21.971], [0.285, 4.467, 23.781], [9.343, 7.971, 22.254], [4.098, 4.467, 22.258], [6.607, 4.482, 19.932], [4.754, 2.252, 15.544], [6.45, 6.281, 18.178], [7.928, 9.721, 21.767], [3.607, 3.237, 17.787], [-0.103, 0.387, 16.173], [5.532, 7.969, 23.784], [6.545, 0.956, 19.833], [9.407, 6.189, 18.348], [0.279, 0.973, 23.783], [6.522, 8.027, 19.992], [6.562, 2.872, 15.943], [0.972, 2.346, 18.655], [2.726, 4.469, 23.726], [7.972, 0.965, 23.727], [0.275, 2.845, 12.791], [2.221, 2.117, 15.79], [6.954, 8.292, 15.722], [1.598, 0.388, 15.157], [8.422, 5.346, 13.649], [10.372, 2.069, 10.5], [7.159, 6.597, 14.554], [0.512, 1.02, 13.678], [4.59, 10.045, 11.634], [8.623, 1.759, 12.832], [9.13, 1.053, 20.075], [5.337, 5.578, 14.689], [8.928, 8.041, 16.395], [5.667, 4.661, 16.375], [7.134, 4.0, 14.315], [0.762, 4.75, 16.756], [1.269, 4.951, 14.923], [3.739, 6.244, 18.049], [3.069, 7.404, 16.413], [0.229, 8.768, 14.41], [8.93, 0.442, 14.533], [-0.418, 3.835, 14.242]]}, "run_times": ["melt and quench of 2 cells with the learned potential PET-MAD, 64 runs (166 atoms): 2,042 to 5,586 s each on 4 vCPUs (AMD EPYC, Intel Xeon).", "r²SCAN relaxation, 128 runs (166 atoms): 121 to 901 s each on 16 vCPUs (AMD EPYC, Intel Xeon).", "HSE06 single point, 4 runs (166 atoms): 577 to 1,641 s each on 16 vCPUs (AMD EPYC, Intel Xeon)."]}